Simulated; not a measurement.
{"formula": "BaZnIn2Al", "space_group": "I-4m2", "property": "optical response and colour of a metal", "method": {"name": "r²SCAN", "program": "dft", "known_error": "In our tests on 21 metals, its reflectance near 633 nm missed the measured one by 4 percentage points in the median, but by 19 to 28 in copper, TiN and AuAl₂, and in an earlier test by 38 in VN."}, "notes": ["The spectrum is that of independent particles, without local fields or spin–orbit coupling. The free electrons' damping isn't calculated, but taken as 0.1 eV. The transitions between bands are smeared by 0.1 eV, and their lifetimes, which would smooth peaks and dips, are left out.", "A reflectance is a flat surface's at normal incidence, and the colour is that of its mirror reflection in daylight. They and ε are means over polarisations. The film is free-standing and has that mean ε, and the sunlight is AM1.5G. The sphere is far smaller than the wavelength, and a value for a range is a mean over photon energy.", "The lowest plasmon is taken as the first energy at which ε₁ rises through zero with an ε₂ under 2, or under 5 if that zero is sharp. The strongest peak of energy loss can lie far higher. Over 8 eV ε₁ often grazes zero, so the plasmon can be many eV wide, and another zero could have counted. Its energy hasn't been tested against measurement."], "values": {"unscreened_plasma_energy_of_free_electrons_eV": 4.5, "least_unscreened_plasma_energy_over_polarisations_eV": 3.66, "polarisation_of_plasmon_and_onset": "across c", "lowest_plasmon_eV": 11.0, "interband_onset_eV": null, "reflectance_percent": {"450 nm": 59, "550 nm": 58, "633 nm": 59, "650 nm": 59}, "permittivity_at_633_nm": {"ε1": -1.1, "ε2": 28}, "interband_ε2": {"0.5 eV": 52, "0.75 eV": 20, "1 eV": 17, "1.25 eV": 17, "1.5 eV": 19, "2 eV": 26, "3 eV": 16, "5 eV": 4.7}, "plasmonic_quality_−ε1/ε2_at_633_nm": 0.04, "colour_CIELAB": {"L*": 81, "a*": 1, "b*": -1, "C*": 1}, "sunlight_absorbed_by_an_opaque_piece_percent": 41, "daylight_through_a_10_nm_film_percent": 19, "width_of_hyperbolic_range_eV": 0.0, "absorption_of_a_small_sphere_in_water_um2_per_um3": {"400 to 700 nm": 13, "700 to 1350 nm": 6.1}, "mean_interband_ε2_from_800_to_2500_nm": 21}, "structure": {"cell": {"a": 4.701, "c": 11.86}, "sites": [["Ba", "2a", 0, 0, 0], ["Zn", "2c", 0, 0.5, 0.25], ["In", "4e", 0, 0, 0.3769], ["Al", "2d", 0, 0.5, 0.75]], "relaxed_in": "r²SCAN", "starting_structure": "a calculated one from the Alexandria database"}, "ground_state": {"method": "r²SCAN", "program": "dft", "energy_above_hull_meV_per_atom": 44, "magnetic_order": "none"}, "notes_on_the_results": {"notes": ["The free electrons' plasma energy is 4.50 eV (4.9 across c and 3.7 along c). The plasmon is given for light polarised across c, where the crystal conducts best. That polarisation's ε₁ first rises through zero at 1.26 eV, but with an ε₂ of 15 that is too damped to count as a plasmon. The lowest zero that is sharp, or has little loss, is the plasmon at 11.00 eV.", "Up to 8 eV, the mean ε₂ of the transitions between bands has a local peak of 30 at 1.8 eV. For light polarised across c, the ε₂ of the transitions between bands is already over 1 at 0.3 eV, the lowest energy that is looked at, so no onset is given. A clear window, in which it stays under 1 just above the plasmon, is looked for only where the plasmon lies under 5 eV.", "At 633 nm, by axis, ε is −2.1 + 29i across c and 0.76 + 24i along c. Depending on the polarisation, it reflects 61% across c and 56% along c, a contrast of 5 points.", "Between 0.5 and 5 eV, a small sphere of it in water absorbs with its most prominent peak at 1.23 eV, where its cross-section for each volume is 7.4 μm² per μm³ and ε is −1.4 + 15i for the polarisation that absorbs most. By 5 eV that cross-section has risen further, to 108. The sphere's plasmon needs ε₁ near −3.5 and a small ε₂.", "From 0.87 eV to 1.26 eV, ε₁ is negative for one polarisation and positive for another, and that is the widest of several such stretches. But to count as hyperbolic it has to be larger in size than ε₂ in both, and no such range is 0.05 eV wide. Within that stretch it comes nearest at 1.16 eV, where ε is −4.7 + 15i across c and 7.5 + 24i along c."]}, "run_times": {"this_property": ["r²SCAN single point with independent-particle optics (5 atoms, 512 k-points, 68 bands, k·p interpolation between the k-points): 54 s on 4 vCPUs (AMD EPYC)."]}}